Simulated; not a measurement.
{"formula": "Cs2GdTbTe4", "space_group": "P-3m1", "property": "band gap", "method": {"name": "HSE06, without phonons or spin–orbit coupling", "program": "our DFT code", "known_error": "In our tests on six semiconductors with 4f electrons in the core, HSE06's gap was narrower than the measured one, mostly an edge of absorption, by 0.35 eV on average and by up to 0.6."}, "notes": ["Whether the gap is direct is judged in the zone of the magnetic cell, which is twice as large as the crystal's primitive cell and folds its bands.", "Spin–orbit coupling, which is left out, may narrow this gap.", "In our tests on 257 tellurides, it took 0.2 eV off the gap in the median, and up to 0.6.", "Real 4f levels can lie within the gap, and absorb light below it.", "HSE06 with spin–orbit coupling isn't set up here for magnets.", "The remaining notes are on the crystal's structure and ground state.", "Tb is calculated as trivalent, with its 4f electrons held in the core, so their moment and levels are left out. Its PAW file is pslibrary's, regenerated with an added f projector that was set by agreement with VASP.", "r²SCAN+rVV10 can choose the wrong magnetic order, or give one to a crystal that really has none."], "values": {"band_gap_eV": 1.94, "gap_type": "direct", "least_direct_gap_eV": 1.94, "band_gap_with_spin_orbit_eV": null}, "structure": {"cell": {"a": 4.521, "c": 17.7}, "sites": [["Cs", "2d", "1/3", "2/3", 0.2507], ["Gd", "1a", 0, 0, 0], ["Tb", "1b", 0, 0, 0.5], ["Te", "2d", "1/3", "2/3", 0.5958], ["Te", "2d", "1/3", "2/3", 0.903]], "relaxed_in": "r²SCAN+rVV10", "starting_structure": "a calculated one from the Open Quantum Materials Database"}, "ground_state": {"method": "r²SCAN+rVV10", "program": "our DFT code", "energy_above_hull_meV_per_atom": 0, "band_gap_eV": 1.58, "magnetic_order_without_the_4f_moments_of_Tb": "antiferromagnetic"}, "run_times": {"this_property": ["Our DFT code, HSE06 single point with band energies (16 atoms, 18 k-points, bands at 8 k-points, spin-polarised): 10 min on 32 vCPUs (AMD EPYC).", "Our DFT code, PBEsol+U single point (16 atoms, 6 k-points, spin-polarised): 41 s on 4 vCPUs (Intel Xeon).", "Our DFT code, HSE06 single point (16 atoms, 18 k-points, spin-polarised): 4.5 min on 32 vCPUs (AMD EPYC).", "Together these used 7.8 vCPU-hours."]}}